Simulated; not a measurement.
{"formula": "CuZnSnO4", "space_group": "Imma", "property": "magnetic ground state among collinear orders", "method": {"name": "r²SCAN+U (U = 3 eV on Cu)", "program": "dft", "known_error": "It can choose the wrong order, or give one to a crystal that really has none, and on three antiferromagnets of divalent Cu in our tests, r²SCAN with a U made the strongest coupling 1.3 to 1.9 times the measured one. Its competing phases and elements may have used one too. Put on one zero, their energies agreed within 0.13 meV per atom in nine of ten, but about one magnetic run in fifty ended in another state."}, "notes": ["The moments are spins alone, and a site's is that within a sphere whose radius is about 0.4 of its atom's shortest bond.", "A label such as O1 counts that element's sites, in the structure's order.", "The values with spin–orbit coupling rest on a further run, with no atom moved and the spins started along c. All the others leave it out.", "In our tests on ten oxides and oxychlorides of divalent Cu, the gap in r²SCAN with a U missed measured ones by 0.4 eV on average, and was from 1.0 too narrow to 0.4 too wide."], "caution": "Some of these results are doubtful; see the notes after them.", "values": {"magnetic_order": "antiferromagnetic", "kind_of_order_is_decided_in_this_method": true, "net_moment_μB_per_formula_unit": 0.0, "site_moments_μB": {"Cu": [0.71, -0.71], "O1": [0.14, -0.14]}, "with_spin_orbit": {"sizes_of_spin_moments_μB": {"Cu": 0.71}}, "without_it_on_the_same_k_points": {"sizes_of_spin_moments_μB": {"Cu": 0.71}}, "list_of_orders": [{"order": "the ground state's order (spins opposed in none of the Cu–Cu pairs at 2.91 Å, half at 5.48 Å and all at 6.13 Å)", "energy_meV_per_magnetic_atom": -1.3}, {"order": "spins opposed in half of the Cu–Cu pairs at 2.91 Å, half at 5.48 Å and all at 6.13 Å", "energy_meV_per_magnetic_atom": -0.8}, {"order": "parallel spins", "energy_meV_per_magnetic_atom": 0}, {"order": "spins opposed in half of the Cu–Cu pairs at 2.91 Å, half at 5.48 Å and none at 6.13 Å", "energy_meV_per_magnetic_atom": 0.8}, {"order": "spins opposed in all of the Cu–Cu pairs at 2.91 Å, half at 5.48 Å and all at 6.13 Å", "energy_meV_per_magnetic_atom": 7.3}]}, "structure": {"cell": {"a": 5.81, "b": 6.129, "c": 9.075}, "sites": [["Cu", "4c", 0.25, 0.25, 0.25], ["Zn", "4e", 0, 0.25, 0.6519], ["Sn", "4a", 0, 0, 0], ["O", "8h", 0, 0.0277, 0.2286], ["O", "8i", 0.237, 0.25, 0.9866]], "relaxed_in": "r²SCAN+U (U = 3 eV on Cu)", "starting_structure": "a calculated one from the Alexandria database"}, "ground_state": {"method": "r²SCAN+U", "program": "dft", "energy_above_hull_meV_per_atom": 24}, "notes_on_the_results": {"notes": ["By their coarse meshes of k-points, the list's energies can be several meV off.", "Spins are parallel out to 2.91 Å, and opposed in half of the Cu–Cu pairs at 5.48 Å and in none at 5.81 Å. The spins form alternating (011) layers, 5.1 Å apart.", "This is the lowest state found from ten collinear starts. The list's distances and energies, per Cu, are from rougher runs with fewer k-points, on the structure relaxed from parallel spins. With the full k-points, and relaxed only where that promised a gain, this state lies 1.3 meV per Cu below parallel spins. Relaxing this order promised next to no gain, so its structure is the one to which the parallel start relaxed. The list leaves out further states, from +0.9 up.", "The electrons with a U may settle in several states, and this is the lowest that a search found in this cell."]}}